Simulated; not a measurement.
{"formula": "Rb2FeGaSe4", "space_group": "Fddd", "property": "Mössbauer parameters", "of": {"nucleus": "57Fe"}, "method": {"name": "r²SCAN+rVV10", "program": "dft", "known_error": ""}, "notes": ["The parameters are for atoms at rest. Velocities are for the γ ray of 14.41 keV. The splitting has the sign of eQVzz, for the excited level's tabulated quadrupole moment Q of +160 mb (Stone, IAEA, INDC(NDS)-0833, 2021).", "The isomer shift is against α-iron, at room temperature, from the density at the nucleus by a straight line that is fitted to the measured shifts of 37 sites. A negative field opposes the moment. The field isn't given as a value for a crystal with a gap, or with O, S, F, Cl or Br, since in high-spin iron(III) salts the functional gives only about 55% of the measured one, and in high-spin iron(II) salts the orbital and dipolar parts, which are left out, can cancel most of it.", "The gradients are those of the magnetic state, whose order, uneven filling of the orbitals or slight distortion can give a site a gradient or an asymmetry that the structure's symmetry forbids.", "Where the asymmetry is near 1, the signs and Vzz's axis say little.", "The remaining notes are on the crystal's structure and ground state.", "Without a U, the gap in r²SCAN+rVV10 of a compound with moments on an open d shell can be several times too narrow.", "r²SCAN+rVV10 can choose the wrong magnetic order, or give one to a crystal that really has none."], "caution": "The crystal's structure or ground state is in some doubt; see the notes after the results.", "structure": {"origin_choice": 2, "cell": {"a": 5.93, "b": 13.592, "c": 24.113}, "sites": [["Rb", "16g", 0.125, 0.125, 0.3052], ["Fe", "8a", 0.125, 0.125, 0.125], ["Ga", "8b", 0.125, 0.125, 0.625], ["Se", "32h", 0.1238, 0.2761, 0.4303]], "relaxed_in": "r²SCAN+rVV10", "starting_structure": "a calculated one from the Alexandria database"}, "values": {"sites": {"Fe": {"isomer_shift_mm_per_s": 0.27, "quadrupole_splitting_mm_per_s": -0.16, "Vzz_1e21_V_per_m2": -0.86, "asymmetry": 0.9, "Vzz_axis": "at 52° to its shortest bond (to Se)", "contact_hyperfine_field_T": null, "spin_moment_in_atomic_sphere_μB": 3.59}}}, "ground_state": {"method": "r²SCAN+rVV10", "program": "dft", "energy_above_hull_meV_per_atom": 68, "magnetic_order": "antiferromagnetic"}, "notes_on_the_results": {"notes": ["At Fe the calculation gives a contact hyperfine field of −12.3 T.", "By Löwdin's projections, Fe's d orbitals hold 6.29 electrons, and dxy + dx²−y² − (dxz + dyz)/2 − dz² is −0.03, with z along the axis of Vzz. These counts move charge from anions to cations, so they compare only between sites with like neighbours, and to about 0.03 electron. A positive imbalance makes Vzz more positive, but uneven p orbitals, which aren't counted, often outweigh it.", "The remaining notes are on the crystal's structure and ground state.", "A non-collinear magnetic order, of which none was calculated, is likely to be lower.", "In its magnetic order, a distortion shifts atoms by up to 0.02 Å, which is averaged out in the structure that is given."]}, "run_times": {"this_property": ["r²SCAN+rVV10 single point with electric field gradients (32 atoms, 48 k-points, spin-polarised): 53 s on 16 vCPUs (AMD EPYC).", "r²SCAN+rVV10 single point (32 atoms, 48 k-points, spin-polarised): 85 s on 16 vCPUs (AMD EPYC).", "Together these used 37 vCPU-minutes."]}}